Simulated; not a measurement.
{"formula": "TaFeNiPt", "space_group": "Pmmm", "property": "plasma frequency and Fermi velocity", "method": {"name": "r²SCAN", "program": "The DFT code and BoltzTraP2 26.3.1", "known_error": "In our tests on 28 metals, its plasma frequencies missed the measured ones by 13% in the median and were mostly too high, most of all in the magnets Fe and FeSn, at 1.7 and 2.6 times the measured."}, "notes": ["BoltzTraP2 interpolated the bands from 774 irreducible k-points. The sums over the Fermi surface are at 300 K, without spin–orbit coupling. The plasma frequency is Drude's, unscreened. All electrons are taken to have one mean free path λ, which isn't calculated. Correlations that make electrons heavier are left out.", "These are the figures of the magnetic order that is given, and can change much with that order.", "The remaining notes are on the crystal's structure and ground state.", "r²SCAN puts the magnetic metals Cr, Fe and Co too low in energy beside many of their compounds, so one that has been made can seem unstable, most of all where that element is among its competing phases.", "r²SCAN can give a metal moments that are too large, or that the real one lacks, and can choose the wrong order."], "structure": {"cell": {"a": 3.637, "b": 3.826, "c": 3.898}, "sites": [["Ta", "1a", 0, 0, 0], ["Fe", "1f", 0.5, 0.5, 0], ["Ni", "1d", 0.5, 0, 0.5], ["Pt", "1g", 0, 0.5, 0.5]], "relaxed_in": "r²SCAN", "starting_structure": "a calculated one from the Alexandria database"}, "values": {"plasma_frequency_eV": 3.37, "rms_fermi_velocity_1e5_m_per_s": 2.87, "resistivity_times_mean_free_path_1e-16_ohm_m2": 13.4, "lowest_plasma_frequency_eV": 2.37, "highest_plasma_frequency_eV": 4.15, "resistivity_times_mean_free_path_along_best_axis_1e-16_ohm_m2": 9.17, "resistivity_times_mean_free_path_along_worst_axis_1e-16_ohm_m2": 25.1}, "ground_state": {"method": "r²SCAN", "program": "dft", "energy_above_hull_meV_per_atom": 96, "magnetic_order": "antiferromagnetic"}, "notes_on_the_results": {"notes": ["The plasma frequency is 4.15 eV along b, 3.36 along a and 2.37 along c, with a root mean square of 3.37. On their own k-mesh, these sums have 0.72 states per eV and atom at the Fermi level.", "The resistivity times λ is 9.17 × 10⁻¹⁶ Ω m² along b, 13.2 along a and 25.1 along c, with a harmonic mean of 13.4."]}, "run_times": {"this_property": ["r²SCAN single point with band energies, 6 runs (8 atoms, 800 k-points, spin-polarised): from 21 s (bands at 125 k-points) to 27 s (bands at 320 k-points) on 16 vCPUs (AMD EPYC), summing to 2.3 min.", "BoltzTraP2, band interpolation and Boltzmann transport, 3 runs (8 atoms, 14 bands): from 7 s (125 irreducible k-points) to 9 s (774 irreducible k-points) on 4 vCPUs (AMD EPYC), summing to 24 s.", "Together these used 38 vCPU-minutes."]}}